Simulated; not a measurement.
{"material": "Co(0001) on La-ended La₂SiO₅(010) (X1 oxyorthosilicate structure)", "family": "metal films on oxides and halides", "design": {"metal": "Co(0001)", "substrate": "La2SiO5(010):La"}, "interface": "Co(0001) on La-ended La₂SiO₅(010) (X1 oxyorthosilicate structure)", "metal_structure": "hcp", "model": "A clean film on a clean face, at 0 K. It is strained to a common cell with at least six of its atoms to a layer, and never to a smaller one or a multiple of that, even where the two lattices match, so it usually meets the face at many different sites. The work of adhesion is the work to part them, or twice the metal's surface energy if that is less. The contact angle follows from it by the Young–Dupré equation.", "method": "r²SCAN+rVV10 with PAW at 450 eV, in the DFT code. The learned potential PET-MAD searched for the face's reconstruction and the film's placing, and DFT relaxed the lowest that it found, with the ceramic's lower half held and the film's outer layers rigid. There is no dipole correction. Each material's crystal and surface energy, and an insulator's band edges, were calculated once beforehand, and aren't among this design's timed runs.", "check_against_measurements": {"summary": "The work of adhesion was compared with published wetting, mostly read at second hand (Harding 1970, Ogino 1973, Li 1992, Gladkikh 2015, and others). Nearly all is of liquid drops, whose works were divided by 0.78, the median ratio of the liquids' measured tensions to the calculated surface energies. On 46 pairs, changes were 0.73 J/m² off, against 0.84 for predicting none, but changes of substrate alone were no better than predicting none, and Fe, Co and Ni on silica came out about 1 J/m² too low. So the least change is supported only for a change of metal. A single contact angle, fitted to all pairs, does better, at 0.60. Pairs that reacted in the laboratory were left out, though some are allowed here, such as Ti on MgO. The angle was not scored, and the height and the barrier are unchecked. Three pairs that were found later, on Y₂O₃ and BaTiO₃, were missed by 0.4 to 0.6 J/m², and leave those figures nearly as they are. Only 16 of the listed crystals were compared, so the rest are unchecked, as are films of Sb, Bi and compounds.", "properties": {"work of adhesion": {"bar": "missed, with an error in a change of 0.73 J/m² where at most 0.45 was allowed, and 73% of signs right where 80% were needed", "least_change_taken_as_resolved": "0.8 J/m²"}}, "failed": {"a work of adhesion's change between two substrates": "an error in a change of 0.68 J/m², against a bar of 0.45 and 0.60 for predicting no change"}}, "warnings": ["This face's ending names its highest atoms, or an ionic crystal's highest cation, which needn't make up its whole outer plane.", "The pair was screened for reactions by a potential with no spin, which can miss this metal's."], "caution": "Some of these results are doubtful; see the notes after them.", "work_of_adhesion_J_per_m2": 1.22, "work_to_part_J_per_m2": 1.22, "work_to_part_before_sides_relax_J_per_m2": 1.93, "work_to_part_by_PET_MAD_J_per_m2": 1.19, "given_back_as_sides_relax_J_per_m2": {"film": 0.29, "ceramic": 0.43}, "contact_angle_degrees": 122, "metal_surface_energy_J_per_m2": 2.55, "ceramic_surface_energy_mean_of_both_faces_J_per_m2": 1.41, "first_layer_above_highest_ceramic_atom_angstrom": 1.61, "first_layer_to_nearest_ceramic_atom": {"Co–La": {"least_angstrom": 2.79, "mean_angstrom": 3.34, "film_atoms": 12, "film_atoms_near_the_least": 3, "near_means_within_angstrom": 0.35}, "Co–O": {"least_angstrom": 1.92, "mean_angstrom": 2.89, "film_atoms": 12, "film_atoms_near_the_least": 5, "near_means_within_angstrom": 0.35}, "Co–Si": {"least_angstrom": 4.73, "mean_angstrom": 5.49, "film_atoms": 12, "film_atoms_near_the_least": 3, "near_means_within_angstrom": 0.35}}, "in_the_top_angstrom_of_a_cell_of_the_bare_face": "2 La and 4 O", "area_angstrom2": 61.9, "film_principal_strains": [0.0456, -0.0619], "angle_as_laid_between_film_shortest_in_plane_bond_and_face_shortest_repeat_degrees": 0.0, "k_mesh": [4, 3, 1], "electron_barrier_with_HSE06_edges_eV": 2.32, "ceramic_HSE06_gap_on_its_mesh_eV": 6.28, "barrier_range_over_the_middle_atoms_eV": 0.75, "barrier_definition": "The bulk's HSE06 conduction edge, lined up on the electrostatic potential at the slab's middle atoms, less the slab's r²SCAN+rVV10 Fermi level. The range is the span of those atoms' line-ups. That span is between single sites of a thin, relaxed slab, and isn't the mean's error. In 173 test designs the innermost atoms alone moved the mean by at most about 0.25 eV.", "bulk_HSE06_and_r2SCAN_edges_seconds_on_16_CPUs": 377, "crystals": ["La₂SiO₅ is indexed in P21/c, with a = 9.288 Å, b = 7.463 Å, c = 7.031 Å, β = 108.5°, as DFT relaxed it. It started from the Materials Project's entry mp-5152, which PET-MAD relaxed first."], "structure_relaxed_by_PET_MAD": {"cell_angstrom": [[7.031, 0.0, 0.0], [2.953, 8.806, 0.0], [0.0, 0.0, 33.435]], "elements": ["La", "O", "O", "La", "O", "O", "La", "O", "O", "La", "Si", "O", "O", "O", "O", "Si", "La", "O", "O", "La", "O", "O", "La", "O", "O", "La", "Si", "O", "O", "O", "O", "Si", "La", "O", "O", "La", "O", "O", "La", "O", "O", "La", "Si", "O", "O", "O", "O", "Si", "La", "O", "O", "La", "O", "O", "La", "O", "O", "La", "Si", "O", "O", "O", "O", "Si", "Co", "Co", "Co", "Co", "Co", "Co", "Co", "Co", "Co", "Co", "Co", "Co", "Co", "Co", "Co", "Co", "Co", "Co", "Co", "Co", "Co", "Co", "Co", "Co", "Co", "Co", "Co", "Co", "Co", "Co", "Co", "Co", "Co", "Co", "Co", "Co", "Co", "Co", "Co", "Co", "Co", "Co", "Co", "Co", "Co", "Co", "Co", "Co"], "positions_angstrom": [[3.421, 4.798, 19.832], [5.657, 5.583, 19.905], [1.173, 3.808, 20.624], [5.407, 7.969, 19.635], [4.174, 0.6, 18.68], [3.074, 7.307, 19.82], [8.872, 7.704, 17.922], [4.597, 3.283, 18.109], [2.036, 5.3, 17.968], [6.922, 4.354, 18.4], [4.449, 1.743, 17.588], [6.684, 6.773, 17.58], [4.3, 7.805, 17.287], [5.79, 1.242, 16.783], [3.255, 1.805, 16.445], [5.505, 7.016, 16.461], [3.01, 4.229, 16.086], [7.776, 3.377, 16.16], [5.118, 5.514, 15.972], [1.012, 0.98, 15.751], [9.281, 7.953, 15.143], [5.882, 7.973, 15.217], [4.507, 0.974, 14.352], [1.835, 5.44, 14.269], [4.331, 3.355, 14.222], [6.546, 4.314, 14.308], [9.068, 7.011, 13.851], [6.716, 1.804, 13.786], [2.142, 1.174, 13.531], [7.821, 7.59, 12.971], [3.276, 6.981, 12.78], [0.895, 1.774, 12.667], [3.38, 4.519, 12.341], [5.646, 5.406, 12.32], [8.11, 3.354, 12.268], [5.482, 7.832, 12.122], [4.041, 0.889, 11.376], [0.614, 0.857, 11.379], [9.002, 7.651, 10.564], [4.752, 3.325, 10.448], [2.148, 5.282, 10.501], [6.888, 4.609, 10.467], [4.402, 1.766, 10.079], [6.78, 7.083, 9.864], [4.339, 7.59, 10.015], [5.58, 0.983, 9.232], [3.207, 1.915, 8.947], [5.432, 7.104, 8.93], [3.194, 4.381, 8.369], [7.787, 3.578, 8.479], [5.388, 5.584, 8.367], [0.941, 1.282, 8.968], [2.572, 6.842, 8.183], [5.32, 8.224, 7.728], [4.588, 0.858, 6.802], [2.102, 5.086, 6.354], [4.977, 3.192, 6.811], [6.723, 4.484, 6.644], [2.289, 6.706, 6.583], [7.289, 0.803, 6.786], [2.617, 0.568, 5.5], [7.977, 7.459, 6.141], [3.69, 7.233, 5.8], [4.414, 8.622, 6.276], [12.877, 5.375, 21.855], [11.632, 3.157, 22.153], [10.339, 0.852, 22.133], [11.988, 7.588, 22.268], [10.544, 5.461, 22.371], [9.299, 2.977, 21.98], [7.993, 0.899, 22.078], [9.673, 7.556, 21.651], [8.234, 5.215, 21.967], [6.928, 3.107, 21.907], [12.658, 0.933, 22.074], [14.37, 7.536, 22.073], [13.238, 6.675, 23.981], [11.856, 4.534, 24.009], [10.505, 2.28, 23.986], [9.202, 0.158, 24.052], [10.886, 6.79, 24.126], [9.433, 4.39, 24.028], [8.146, 2.311, 23.991], [6.83, 0.052, 23.914], [8.588, 6.644, 23.847], [14.149, 4.492, 23.949], [12.872, 2.313, 23.961], [11.553, 0.061, 23.998], [13.036, 5.276, 25.931], [11.712, 3.074, 25.931], [10.388, 0.873, 25.931], [12.017, 7.477, 25.931], [10.693, 5.276, 25.931], [9.368, 3.074, 25.931], [8.044, 0.873, 25.931], [9.673, 7.477, 25.931], [8.349, 5.276, 25.931], [7.025, 3.074, 25.931], [12.732, 0.873, 25.931], [14.36, 7.477, 25.931], [13.138, 6.744, 27.935], [11.814, 4.542, 27.935], [10.49, 2.341, 27.935], [9.166, 0.139, 27.935], [10.794, 6.744, 27.935], [9.47, 4.542, 27.935], [8.146, 2.341, 27.935], [6.822, 0.139, 27.935], [8.45, 6.744, 27.935], [14.158, 4.542, 27.935], [12.834, 2.341, 27.935], [11.509, 0.139, 27.935]]}, "structure_relaxed_by_DFT": {"cell_angstrom": [[7.031, 0.0, 0.0], [2.953, 8.806, 0.0], [0.0, 0.0, 33.435]], "elements": ["La", "O", "O", "La", "O", "O", "La", "O", "O", "La", "Si", "O", "O", "O", "O", "Si", "La", "O", "O", "La", "O", "O", "La", "O", "O", "La", "Si", "O", "O", "O", "O", "Si", "La", "O", "O", "La", "O", "O", "La", "O", "O", "La", "Si", "O", "O", "O", "O", "Si", "La", "O", "O", "La", "O", "O", "La", "O", "O", "La", "Si", "O", "O", "O", "O", "Si", "Co", "Co", "Co", "Co", "Co", "Co", "Co", "Co", "Co", "Co", "Co", "Co", "Co", "Co", "Co", "Co", "Co", "Co", "Co", "Co", "Co", "Co", "Co", "Co", "Co", "Co", "Co", "Co", "Co", "Co", "Co", "Co", "Co", "Co", "Co", "Co", "Co", "Co", "Co", "Co", "Co", "Co", "Co", "Co", "Co", "Co", "Co", "Co"], "positions_angstrom": [[3.382, 4.735, 19.74], [5.595, 5.572, 19.805], [1.138, 3.96, 20.47], [5.421, 7.872, 19.552], [4.165, 0.544, 18.642], [3.106, 7.234, 19.693], [8.88, 7.665, 17.82], [4.575, 3.248, 18.075], [2.047, 5.279, 17.877], [6.922, 4.339, 18.356], [4.45, 1.7, 17.564], [6.694, 6.74, 17.494], [4.328, 7.812, 17.221], [5.804, 1.224, 16.766], [3.262, 1.756, 16.411], [5.51, 6.999, 16.382], [3.024, 4.179, 16.051], [7.787, 3.341, 16.134], [5.096, 5.494, 15.92], [1.014, 0.967, 15.728], [9.251, 7.943, 15.134], [5.878, 7.934, 15.117], [4.515, 0.957, 14.329], [1.828, 5.423, 14.253], [4.337, 3.336, 14.178], [6.55, 4.3, 14.293], [9.063, 6.996, 13.838], [6.714, 1.798, 13.777], [2.146, 1.171, 13.52], [7.831, 7.577, 12.934], [3.285, 6.974, 12.781], [0.895, 1.774, 12.667], [3.38, 4.519, 12.341], [5.646, 5.406, 12.32], [8.11, 3.354, 12.268], [5.482, 7.832, 12.122], [4.041, 0.889, 11.376], [0.614, 0.857, 11.379], [9.002, 7.651, 10.564], [4.752, 3.325, 10.448], [2.148, 5.282, 10.501], [6.888, 4.609, 10.467], [4.402, 1.766, 10.079], [6.78, 7.083, 9.864], [4.339, 7.59, 10.015], [5.58, 0.983, 9.232], [3.207, 1.915, 8.947], [5.432, 7.104, 8.93], [3.194, 4.381, 8.369], [7.787, 3.578, 8.479], [5.388, 5.584, 8.367], [0.941, 1.282, 8.968], [2.572, 6.842, 8.183], [5.32, 8.224, 7.728], [4.588, 0.858, 6.802], [2.102, 5.086, 6.354], [4.977, 3.192, 6.811], [6.723, 4.484, 6.644], [2.289, 6.706, 6.583], [7.289, 0.803, 6.786], [2.617, 0.568, 5.5], [7.977, 7.459, 6.141], [3.69, 7.233, 5.8], [4.414, 8.622, 6.276], [12.812, 5.472, 21.843], [11.669, 3.129, 22.235], [10.304, 0.988, 22.233], [11.884, 7.609, 22.377], [10.543, 5.477, 22.423], [9.292, 3.183, 22.123], [7.949, 0.95, 22.088], [9.633, 7.513, 21.528], [8.158, 5.368, 21.952], [6.925, 3.118, 21.86], [12.641, 0.881, 22.081], [14.362, 7.598, 22.162], [13.308, 6.62, 24.075], [11.96, 4.497, 24.111], [10.61, 2.292, 24.184], [9.304, 0.095, 24.221], [10.941, 6.698, 24.297], [9.538, 4.429, 24.181], [8.254, 2.235, 24.073], [6.941, -0.008, 23.978], [8.649, 6.666, 23.946], [14.262, 4.43, 23.95], [12.974, 2.236, 24.061], [11.651, 0.063, 24.161], [13.001, 5.343, 26.159], [11.677, 3.142, 26.159], [10.353, 0.94, 26.159], [11.982, 7.545, 26.159], [10.658, 5.343, 26.159], [9.334, 3.142, 26.159], [8.009, 0.94, 26.159], [9.638, 7.545, 26.159], [8.314, 5.343, 26.159], [6.99, 3.142, 26.159], [12.697, 0.94, 26.159], [14.326, 7.545, 26.159], [13.103, 6.811, 28.163], [11.779, 4.609, 28.163], [10.455, 2.408, 28.163], [9.131, 0.206, 28.163], [10.759, 6.811, 28.163], [9.435, 4.609, 28.163], [8.111, 2.408, 28.163], [6.787, 0.206, 28.163], [8.415, 6.811, 28.163], [14.123, 4.609, 28.163], [12.798, 2.408, 28.163], [11.474, 0.206, 28.163]]}, "notes_on_the_results": {"warnings": ["The ceramic's top, from which the height is taken, is at its highest O, and 0.70 Å above the bare face's. Of the atoms in its outer 1 Å, 1 of 4 O has risen by 0.71 Å, 1 of 2 La has risen by 0.11 Å and 1 of 4 O has sunk by 0.14 Å. The rest have kept their heights within 0.1 Å."]}, "run_times": ["search of a film's placings with PET-MAD (112 atoms): 105 s on 16 vCPUs (AMD EPYC).", "r²SCAN+rVV10 relaxation of a slab (112 atoms): 852 s on 60 vCPUs (Intel Xeon).", "r²SCAN+rVV10 relaxation of a slab, 4 runs (48 to 64 atoms): 104 to 2,578 s each on 16 vCPUs (AMD EPYC, Intel Xeon).", "r²SCAN+rVV10 levels of a slab (112 atoms): 344 s on 60 vCPUs (Intel Xeon)."]}